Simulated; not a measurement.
{"formula": "Li2AgPb", "space_group": "F-43m", "property": "orbital make-up of the electronic states", "method": {"name": "r²SCAN, with Löwdin's projections of the states", "program": "our DFT code", "known_error": "In our tests on 61 crystals, our DFT code and VASP agreed within 0.05 eV on a centre and 1 point on a share nine times in ten, but another choice of orbitals often changes a share by 10 to 60% of itself, and typically moves a centre by 0.1 eV, or by 0.3 for an early metal's d and 0.7 for a metal's p."}, "notes": ["Our DFT code projects the states on free atoms' orbitals, made orthogonal by Löwdin's method, and our own script averages over energy, so counts and shares are approximate.", "A shell's centre is the mean energy of the middle 80% of its filled states, over all its element's atoms, and its marks are the means around their 10% and 90% points. Its count includes its share of the bonds, so a formally empty shell has one too.", "Energies are from the Fermi level, and states are counted down to −12 eV, or −17 for Pb 6s and Pb 6p. A shell may have gaps between its marks, so its centre is a mean and needn't be a level. Weight in a distant band can pull a mark far out, and the centre too.", "Densities of states are of both spins, and are converged to about 5%, except beside narrow peaks and in dips. Those at the Fermi level are averaged over about 0.1 eV, so beside a steep edge they take in its tail.", "The rest of the states lies in shells that aren't named, such as most elements' outer s, or in no orbital, as between the atoms. Most metals' empty p shells aren't projected on, so their neighbours' counts and shares take in part of that weight.", "These states are calculated without spin–orbit coupling, which would split Pb 6p."], "caution": "The crystal's structure or ground state is in some doubt; see the notes after the results.", "structure": {"cell": {"a": 6.69}, "sites": [["Li", "4a", 0, 0, 0], ["Li", "4c", 0.25, 0.25, 0.25], ["Ag", "4b", 0.5, 0.5, 0.5], ["Pb", "4d", 0.75, 0.75, 0.75]], "relaxed_in": "r²SCAN", "starting_structure": "a measured one from the Crystallography Open Database"}, "values": {"filled_shells": {"Ag 4d": {"electrons_per_atom": 9.8, "centre_eV": -4.95, "lower_mark_eV": -5.2, "upper_mark_eV": -4.4}, "Pb 6s": {"electrons_per_atom": 1.7, "centre_eV": -8.82, "lower_mark_eV": -9.6, "upper_mark_eV": -3.8}, "Pb 6p": {"electrons_per_atom": 3.6, "centre_eV": -2.13, "lower_mark_eV": -4.9, "upper_mark_eV": -0.4}}, "states_at_the_fermi_level_per_eV_per_atom": 0.26, "mean_states_per_eV_per_atom_in_ranges_from_the_fermi_level": {"−1.5 to 0 eV": 0.34, "−0.3 to 0 eV": 0.28, "0 to 0.3 eV": 0.25, "0 to 1.5 eV": 0.16}, "shares_at_the_fermi_level_percent": {"Pb 6p": 74, "Ag 4d": 6, "Pb 6s": 3, "the rest": 18}, "states_at_the_fermi_level_per_eV_per_atom_of_its_element": {"Ag 4d": 0.064, "Pb 6s": 0.028, "Pb 6p": 0.78}}, "ground_state": {"method": "r²SCAN", "program": "our DFT code", "energy_above_hull_meV_per_atom": 0, "magnetic_order": "none"}, "notes_on_the_results": {"notes": ["Within 1.5 eV of the Fermi level the density of states, per eV and atom and averaged over about 0.1 eV, is highest (0.41) at the lower end of that range. Within 1.5 eV of the Fermi level it is lowest (0.053) at the upper end of that range.", "The remaining notes are on the crystal's structure and ground state.", "Learned potentials relaxed some other structures of this formula and put them higher, and DFT didn't calculate them, so one may still be lower."]}, "run_times": {"this_property": ["Our DFT code, r²SCAN single point with density of states (4 atoms, 9×9×9 k-mesh, 17×17×17 k-mesh for the density of states): 11 s on 4 vCPUs (AMD EPYC)."]}}